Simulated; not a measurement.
{"formula": "CaV2O6", "space_group": "C2/m", "property": "relaxed structure and ground state", "method": {"name": "r²SCAN0", "program": "dft", "in_general": "The crystal is relaxed with density functional theory in a plane-wave PAW code, using r²SCAN0, a hybrid of r²SCAN with a quarter of exact exchange, with spin. DFT starts from a learned potential's guess (PET-MAD or PET-OMat) where that lies near the starting structure, and from the starting structure too where the guess goes far. A few collinear magnetic orders are tried wherever a moment survives, and the relaxation keeps the starting symmetry unless such an order lowers it. All this is at 0 K, for perfectly ordered crystals, without zero-point energy, spin–orbit coupling, a Hubbard U or long-range dispersion forces. Here r²SCAN relaxes each crystal first and searches its magnetic orders. r²SCAN0 then relaxes it again on a coarser k-mesh, and its energy is corrected to the usual mesh by the change that r²SCAN shows between the two. In HSE06, where we tested it, that leaves an error of about 2 meV per atom in an insulator, and up to 20 in a metal. Where both functionals give a crystal no moments and a gap of over 0.15 eV, and r²SCAN shows that the coarser mesh displaces its structure, that is corrected in the same way."}, "structure": {"cell": {"a": 10.123, "b": 3.624, "c": 7.079, "beta": 103.28}, "sites": [["Ca", "2a", 0, 0, 0], ["V", "4i", 0.2383, 0, 0.671], ["O", "4i", 0.0953, 0, 0.7306], ["O", "4i", 0.2448, 0, 0.3964], ["O", "4i", 0.362, 0, 0.8701]], "relaxed_in": "r²SCAN0", "starting_structure": "a calculated one from the Materials Project", "before_relaxation": {"space_group": "C2/m", "cell": {"a": 10.053, "b": 3.643, "c": 7.138, "beta": 104.05}, "sites": [["Ca", "2a", 0, 0, 0], ["V", "4i", 0.2327, 0, 0.6695], ["O", "4i", 0.0832, 0, 0.723], ["O", "4i", 0.2498, 0, 0.3978], ["O", "4i", 0.3567, 0, 0.8769]]}}, "values": {"volume_Å3_per_atom": 14.04, "density_g_per_cm3": 3.13, "formation_energy_eV_per_atom": -2.825, "band_gap_eV": 5.73, "least_direct_gap_eV": 5.77, "magnetic_order": "none"}, "notes_on_the_results": {"notes": ["Relaxed CaV₂O₆: space group C2/m, 9 atoms in the primitive cell, 14.04 Å³ per atom, 3.13 g/cm³", "Neighbours: Ca has 6 O (2 at 2.33 and 4 at 2.34 Å) [CaO₆ octahedron, angles 79 to 101°]. V has 5 O (2 at 1.60 to 1.66 and 3 at 1.89 to 1.96 Å, the nearest two 109° apart). O1 has 1 V at 1.60 Å and 1 Ca at 2.33 Å. O2 has 3 V (2 at 1.89 and 1 at 1.96 Å). O3 has 1 V at 1.66 Å and 2 Ca at 2.34 Å. The shortest V–V distance is 3.08 Å, Ca–V 3.59 Å and Ca–Ca 3.62 Å.", "DFT ends in this structure both from the starting structure and from a learned potential's guess.", "Formation energy: −2.825 eV per atom, from fcc Ca (space group Fm-3m), bcc V (space group Im-3m, ferromagnetic in the lowest state that our search found in r²SCAN0, unlike the real metal) and O₂ molecules.", "Magnetism: no moments.", "r²SCAN had relaxed the crystal to 14.17 Å³ per atom.", "Band gap (r²SCAN0): 5.73 eV, indirect, from the zone-boundary point k = (1, 0, 0) to the zone-boundary point k = (0.5, 0.5, 0). The least direct gap is 5.77 eV, at the zone-boundary point k = (1, 0, 0). On this structure r²SCAN's gap is 3.36 eV, and its least direct gap is 3.39 eV. Here k is in the reciprocal axes of the conventional cell."]}, "run_times": {"this_calculation": ["r²SCAN single point, 5 runs (9 atoms): from 3 s (30 k-points) to 13 s (300 k-points) on 4 vCPUs, summing to 36 s.", "r²SCAN relaxation, 3 runs (9 atoms): from 4 s (100 k-points, 2 steps) to 15 s (80 k-points, 9 steps) on 4 vCPUs, summing to 32 s.", "r²SCAN0 relaxation (9 atoms, 30 k-points, 6 steps): 44 s on 16 vCPUs (Intel Xeon).", "r²SCAN single point with band energies, 2 runs (9 atoms, 100 k-points): 5 s (bands at 23 k-points) and 14 s (bands at 154 k-points) on 4 vCPUs (AMD EPYC).", "r²SCAN0 single point with band energies (9 atoms, 50 k-points, bands at 5 k-points): 16 s on 16 vCPUs (Intel Xeon).", "Together these used 22 vCPU-minutes."]}}